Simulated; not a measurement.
{"reaction": "Ru(acac)2(cod) → Ru(acac)2 + cod", "what": "Loss of cod from bis(acetylacetonato)(1,5-cyclooctadiene)ruthenium as a neutral molecule, in the gas", "ligands": {"acac": "acetylacetonato", "cod": "1,5-cyclooctadiene"}, "about": "Each species is calculated as one uncharged molecule in vacuum, in its lowest form found, whatever its form in a real solid, liquid or vapour. Molecules are chosen to fill series, and some have never been made.", "method": {"program": "The DFT code, in Gaussian basis sets, with all electrons and scalar relativity (X2C).", "structures": "Shapes, conformers and spins were searched with the learned potential OrbMol-v2. The lowest few of each spin were then relaxed in PBE0-D3(BJ), which also gave the harmonic vibrations. That used x2c-TZVPPall on C and H, and the energies' basis on other atoms.", "energies": "Single points on those structures, each with a search for lower electronic states, in x2c-TZVPPall (quadruple zeta from K on) with added diffuse functions, and with no counterpoise correction. Open shells are unrestricted, and so is a singlet where that lowers it. Each species has the spin that is lowest in ωB97M-V, which is the main method. ωB97M(2) is a double hybrid. Its second-order term can fail badly for a partly filled d shell, above all in the first row.", "thermal_terms": "An ideal gas at 1 bar, of rigid rotors with PBE0-D3(BJ)'s unscaled harmonic vibrations. The entropy of modes under about 100 cm⁻¹ is damped by Grimme's formula. Only one conformer counts, so entropies and free energies of floppy molecules are rough. All the methods share these terms, and the spin–orbit shift.", "charges_and_bond_orders": "Intrinsic charges and spin populations come from the DFT code's own form of intrinsic atomic orbitals, and bond orders are Wiberg–Mayer indices in similar orbitals.", "spin_orbit_coupling": "Its shift is that of self-consistent two-component PBE0, in a triple-zeta basis with spin–orbit core potentials on heavy atoms. A light degenerate radical has its first-order lowering instead, and a free F, Cl or Br atom has its hydride's shift plus that lowering (an atom's from the DFT code's built-in PBE atom)."}, "check_against_measurements": "This reaction counts as unchecked, as the check had too few cases like it. On 25 measured binding enthalpies of neutral ligands (mostly CO on transition metals, and amines and ethers on group 13), ωB97M-V is off by a mean of 13 kJ/mol (12%), and misses the marks that were set beforehand.", "check_of_the_search": "Of 139 random reactions that were searched again, with 2.5 times the effort and other random starts, 0 of 263 species and 2 of 32 saddles came out over 4 kJ/mol lower. The largest fall in a barrier was 41 kJ/mol (13%). The reaction enthalpies moved by a mean of 0.1 kJ/mol (0.04%). That leaves out 1 whose repeat hadn't ended.", "doubts": ["Some of these results are doubtful; see the notes after them."], "products_less_reactants": {"enthalpy_at_298_K_kJ_per_mol": {"ωB97M-V": 224.7, "PBE0-D3(BJ)": 213.2, "r²SCAN-D4": 234.9, "ωB97M(2)": 273.3}, "agreement": "The 4 values agree on its sign. They span 60 kJ/mol, or 27% of ωB97M-V's.", "its_parts_kJ_per_mol": {"ωB97M-V electronic energy": 235.1, "spin–orbit shift": -1.5, "PBE0-D3(BJ) zero-point energy": -12.6, "heating to 298 K": 3.6}, "PBE0-D3(BJ)_entropy_at_298_K_J_per_mol_K": 235, "ωB97M-V_Gibbs_energy_at_1_bar_kJ_per_mol": {"298 K": 155, "500 K": 106, "700 K": 58}, "D3(BJ)_dispersion's_part_of_PBE0's_value_kJ_per_mol": 44.4}, "the_broken_bond_in_PBE0-D3(BJ)": {"ligand": "cod", "binds": "by 4 of its 4 possible donor atoms", "distances_Å": {"Ru–C": [2.165, 2.166, 2.168, 2.169]}, "sum_of_those_bonds'_orders": 1.92, "ligand's_intrinsic_charge_e": -0.08, "ligand's_Bader_charge_e": -0.04, "electronic_energy_to_part_the_unrelaxed_fragments_kJ_per_mol": 445, "their_relaxation_afterwards_kJ_per_mol": {"the rest": -147, "the ligand": -74}}, "ceilings_on_the_rate": {"method": "A rough ceiling, as no path was searched: the equilibrium constant, times the rate at which the two products would rejoin if every collision of hard spheres 5 Å across did so, and at most kT/h. A barrier to rejoining, a change of spin or the need to line up makes the real rate lower, perhaps by powers of ten. It's the forward rate alone, in the high-pressure limit, so a small molecule at a reactor's pressure can be far slower, and a surface far faster. The rates aren't checked against measurements, and an error of 10 kJ/mol changes one 8-fold at 300 °C. The methods share their entropies, whose error can be tenfold too, and isn't in the spread.", "200 °C": {"log10_of_the_rate_per_s": {"ωB97M-V": -2.8, "PBE0-D3(BJ)": -1.5, "r²SCAN-D4": -3.9, "ωB97M(2)": -8.2}, "spread_across_methods_in_powers_of_ten": 6.6, "in_ωB97M-V": {"set_by": "the products' parting", "ΔH_kJ_per_mol": 223, "log10_of_the_prefactor_of_exp(−ΔH/RT)_per_s": 21.9}}, "300 °C": {"log10_of_the_rate_per_s": {"ωB97M-V": 1.5, "PBE0-D3(BJ)": 2.6, "r²SCAN-D4": 0.6, "ωB97M(2)": -2.9}, "spread_across_methods_in_powers_of_ten": 5.5, "in_ωB97M-V": {"set_by": "the products' parting", "ΔH_kJ_per_mol": 222, "log10_of_the_prefactor_of_exp(−ΔH/RT)_per_s": 21.8}}, "400 °C": {"log10_of_the_rate_per_s": {"ωB97M-V": 4.5, "PBE0-D3(BJ)": 5.4, "r²SCAN-D4": 3.7, "ωB97M(2)": 0.8}, "spread_across_methods_in_powers_of_ten": 4.7, "in_ωB97M-V": {"set_by": "the products' parting", "ΔH_kJ_per_mol": 221, "log10_of_the_prefactor_of_exp(−ΔH/RT)_per_s": 21.7}}}, "species": [{"species": "Ru(acac)2(cod)", "name": "bis(acetylacetonato)(1,5-cyclooctadiene)ruthenium", "formula": "C18H26O4Ru", "spin": "singlet", "spins_tried": ["singlet", "triplet", "quintet"], "starts_relaxed": {"by the learned potential": 62, "by DFT, until clearly higher": 6}, "in_PBE0-D3(BJ)": {"bonds_to_the_centre": [{"ligand": "acac", "count": 2, "binds": "by 2 of its 2 possible donor atoms", "distances_Å": {"Ru–O": [2.059, 2.071]}, "sum_of_those_bonds'_orders": 0.77, "ligand's_intrinsic_charge_e": -0.47}, {"ligand": "cod", "count": 1, "binds": "by 4 of its 4 possible donor atoms", "distances_Å": {"Ru–C": [2.165, 2.166, 2.168, 2.169]}, "sum_of_those_bonds'_orders": 1.92, "ligand's_intrinsic_charge_e": -0.08}], "angles_degrees": {"O–Ru–O": [80, 89, 90, 165], "O–Ru–cod": [98, 136]}, "centre's_charge_e": {"intrinsic": 1.03, "Bader": 1.27}, "dipole_moment_D": 0.87, "highest_filled_level_eV": -5.57, "orbital_gap_eV": 4.71, "zero_point_energy_kJ_per_mol": 1081.6, "entropy_at_298_K_J_per_mol_K": 667, "strongest_harmonic_infrared_bands_[cm⁻¹,km/mol]": [[1455, 181], [1524, 209], [1573, 577], [1651, 600], [1664, 406]], "atoms_Å": "Ru 0.000 0.000 0.000; C 2.221 3.646 0.763; C 1.841 2.344 0.118; O 0.797 1.809 0.575; C 2.646 1.833 -0.906; C 2.421 0.647 -1.605; C 3.413 0.229 -2.652; O 1.452 -0.153 -1.469; H 3.142 4.058 0.357; H 2.333 3.492 1.838; H 1.411 4.365 0.623; H 3.524 2.402 -1.174; H 2.893 0.057 -3.596; H 4.199 0.967 -2.799; H 3.862 -0.721 -2.353; C 2.814 -1.739 2.805; C 1.577 -1.051 2.305; O 1.501 -0.937 1.053; C 0.632 -0.596 3.231; C -0.565 0.054 2.923; C -1.446 0.511 4.050; O -1.023 0.315 1.775; H 2.838 -1.815 3.890; H 2.870 -2.739 2.371; H 3.691 -1.189 2.459; H 0.850 -0.753 4.277; H -2.451 0.107 3.912; H -1.065 0.211 5.024; H -1.528 1.599 4.016; C -3.036 -0.108 -0.526; C -2.684 -1.396 0.228; C -1.235 -1.780 0.096; C -0.536 -1.787 -1.101; C -1.157 -1.480 -2.447; C -1.024 -0.008 -2.857; C -1.001 0.932 -1.683; C -1.884 0.870 -0.616; H -3.871 0.382 -0.022; H -3.388 -0.339 -1.533; H -2.898 -1.257 1.288; H -3.322 -2.222 -0.112; H -0.832 -2.365 0.918; H 0.393 -2.344 -1.129; H -2.207 -1.778 -2.432; H -0.678 -2.105 -3.203; H -1.833 0.270 -3.543; H -0.093 0.124 -3.409; H -0.476 1.869 -1.846; H -1.964 1.748 0.013"}}, {"species": "Ru(acac)2", "name": "bis(acetylacetonato)ruthenium", "formula": "C10H14O4Ru", "spin": "triplet", "⟨S²⟩_in_ωB97M-V": 2.008, "spins_tried": ["singlet", "triplet", "quintet"], "electronic_energies_of_other_low_spins_over_this_one_kJ_per_mol": {"singlet": {"ωB97M-V": 56.6, "PBE0-D3(BJ)": 67.1, "r²SCAN-D4": 74.4, "ωB97M(2)": 48.7}}, "starts_relaxed": {"by the learned potential": 102, "by DFT, until clearly higher": 4}, "in_PBE0-D3(BJ)": {"bonds_to_the_centre": [{"ligand": "acac", "count": 2, "binds": "by 2 of its 2 possible donor atoms", "distances_Å": {"Ru–O": [1.992, 1.992]}, "sum_of_those_bonds'_orders": 0.92, "ligand's_intrinsic_charge_e": -0.49}], "angles_degrees": {"O–Ru–O": [89, 91, 180]}, "centre's_charge_e": {"intrinsic": 0.98, "Bader": 1.27}, "centre's_intrinsic_spin_population": 1.94, "dipole_moment_D": 0.01, "highest_filled_level_eV": -5.18, "orbital_gap_eV": 3.28, "zero_point_energy_kJ_per_mol": 594.2, "entropy_at_298_K_J_per_mol_K": 553, "strongest_harmonic_infrared_bands_[cm⁻¹,km/mol]": [[1446, 288], [1471, 169], [1496, 73], [1577, 722], [1607, 642]], "atoms_Å": "Ru 0.000 0.000 0.000; C -0.961 3.158 2.713; C -1.151 1.930 1.877; O -0.126 1.574 1.214; C -2.385 1.279 1.874; C -2.693 0.131 1.141; C -4.065 -0.463 1.233; O -1.896 -0.489 0.370; H -0.677 3.992 2.068; H -0.135 2.996 3.409; H -1.857 3.422 3.271; H -3.167 1.697 2.491; H -4.512 -0.489 0.237; H -3.987 -1.496 1.577; H -4.713 0.094 1.905; C 4.065 0.464 -1.235; C 2.693 -0.130 -1.142; O 1.896 0.489 -0.370; C 2.385 -1.278 -1.876; C 1.150 -1.929 -1.879; C 0.959 -3.154 -2.719; O 0.126 -1.574 -1.215; H 4.510 0.496 -0.239; H 4.714 -0.097 -1.904; H 3.987 1.495 -1.585; H 3.167 -1.696 -2.492; H 0.146 -2.981 -3.427; H 1.860 -3.427 -3.264; H 0.655 -3.985 -2.080"}}, {"species": "cod", "name": "1,5-cyclooctadiene", "formula": "C8H12", "smiles": "C1=C\\CC/C=C\\CC/1", "spin": "singlet"}], "notes_on_the_results": {"doubts": ["The reaction energy by ωB97M(2) lies 38 kJ/mol outside the range of ωB97M-V, PBE0-D3(BJ) and r²SCAN-D4. Either side may be wrong, as where one determinant describes a species badly."]}, "run_times": ["search over shapes, conformers and spins, with the learned potential OrbMol-v2, 3 runs (20 to 49 atoms): 30 to 1,014 s each on 4 vCPUs (AMD EPYC, Intel Xeon).", "PBE0-D3(BJ) relaxations and vibrations, in the DFT code (49 atoms): 1,456 s on 32 vCPUs (AMD EPYC).", "single points in four functionals, with PBE0's charges and bond orders, in the DFT code (49 atoms): 796 s on 32 vCPUs (AMD EPYC).", "PBE0-D3(BJ) relaxations and vibrations, in the DFT code (29 atoms): 1,417 s on 16 vCPUs (AMD EPYC).", "single points in four functionals, with PBE0's charges and bond orders, in the DFT code, 2 runs (29 atoms): 594 to 972 s each on 16 vCPUs (AMD EPYC).", "PBE0-D3(BJ) relaxations and vibrations, in the DFT code (20 atoms): 44 s on 8 vCPUs (AMD EPYC).", "single points in four functionals, with PBE0's charges and bond orders, in the DFT code (20 atoms): 51 s on 8 vCPUs (AMD EPYC).", "PBE0 single points without and with spin–orbit coupling, in the DFT code, 2 runs (29 to 49 atoms): 149 to 188 s each on 16 vCPUs (AMD EPYC).", "PBE0 single points without and with spin–orbit coupling, in the DFT code (20 atoms): 7 s on 8 vCPUs (AMD EPYC).", "PBE0-D3(BJ) single points of the two unrelaxed fragments, in the DFT code (29 atoms): 80 s on 16 vCPUs (AMD EPYC)."]}